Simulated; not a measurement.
{"formula": "CaAgBi", "space_group": "P6_3mc", "property": "electronic permittivity and Born charges", "method": {"name": "HSE06 perturbation theory, with the ions held, on the structure from r²SCAN+rVV10", "program": "dft", "known_error": "In our tests of HSE06 on 19 crystals without moments, the electronic permittivity was typically 2% from the measured one, and at worst 35% too low."}, "notes": ["The structure's stability wasn't tested in HSE06."], "caution": "Some of these results are doubtful; see the notes after them.", "values": {"electronic_permittivity": null, "refractive_index": null, "principal_refractive_indices": null, "birefringence": null, "reflectance_below_the_gap": null, "electronic_polarisability_Å3_per_formula_unit": null, "electronic_permittivity_tensor": null, "born_charges_e": null}, "structure": {"cell": {"a": 4.826, "c": 7.762}, "sites": [["Ca", "2a", 0, 0, 0], ["Ag", "2b", "1/3", "2/3", 0.1833], ["Bi", "2b", "1/3", "2/3", 0.7842]], "relaxed_in": "r²SCAN+rVV10", "starting_structure": "a calculated one from the Materials Project"}, "ground_state": {"method": "r²SCAN+rVV10", "program": "dft", "energy_above_hull_meV_per_atom": 0, "magnetic_order": "none"}, "notes_on_the_results": {"notes": ["The numbers that follow are only as calculated, and are too unsure to count as results. The response to a field didn't converge with the k-points of our usual mesh, nor with those of a finer one. The DFT code puts the error of ε∞ at 8.9. In HSE06 the least direct gap is under 0.3 eV, which is too small for us to rely on the response to a field.", "Electronic permittivity ε∞, with the ions held: 19.28 in the plane of a and b and 18.63 along c, with a mean of 19.06. Well below the gap and above the vibrations, the mean gives a refractive index of 4.366, and the birefringence is 0.074, with the lower index for a field along c.", "Born charges in e, as means over directions: Ca +2.24 (principal values +1.98, +2.38 and +2.38), Ag +1.03 (principal values +0.92, +0.92 and +1.23), Bi −3.27.", "Where the gap without exact exchange is narrow or closed, as it is here, HSE06's electronic permittivity can be far off.", "Spin–orbit coupling closes the gap in r²SCAN+rVV10, so these values, which leave it out, may be far off.", "The remaining notes are on the crystal's structure and ground state.", "In r²SCAN+rVV10, a gap as narrow as this crystal's is often half the real one, or less."]}, "run_times": {"this_property": ["HSE06 single point (6 atoms, 75 k-points): 17 s on 16 vCPUs (AMD EPYC).", "HSE06 DFPT permittivity and Born charges with their ground state, 2 runs (6 atoms, 18-point k-mesh for the exact exchange in that response): 4.8 min (75 k-points, 1,568-point k-mesh for the field's response in a reduced basis) and 7.6 min (245 k-points, 2,560-point k-mesh for the field's response in a reduced basis) on 32 vCPUs (AMD EPYC).", "Together these used 6.7 vCPU-hours."]}}